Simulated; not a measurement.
{"formula": "AgGaTe2", "space_group": "I-42d", "property": "the electronic and static permittivities, Born charges and optical vibrations at Γ", "method": {"name": "the dielectric response, starting from the crystal as relaxed in revPBE", "program": "our DFT code", "as_run": ["Our DFT code calculated the response to a field and the vibrations at Γ by perturbation theory in revPBE, for the relaxed crystal. The k-mesh may be coarse for the vibrations. It wasn't refined further, since a small error in their forces would change the static permittivity by under 4%."], "in_general": "Perturbation theory gives the electronic permittivity and, except in most magnets, the Born charges. Where it can't take the ground state's functional, another stands in. Harmonic vibrations give the ions' part. Against measurements, r²SCAN's electronic permittivity was typically 5% off (HSE06's 2%), at worst 31% high or 66% low, and the top frequency 3%. Across 120 crystals, r²SCAN's static permittivity was typically 4% off below 20, and 21% above. Our DFT code gives the electrons' response and force constants. A repeat uses VASP. Our own scripts take slopes where runs give only forces or Berry phases, impose symmetry and sum rules, find the modes, and apply Gonze and Lee's formulas.", "caveats": ["In our tests r²SCAN's ε∞ was 7% above measurement in GaAs, but 29% in Cu₂O, whose band edge has d states."]}, "notes": ["Our DFT code calculated the response to a field and the vibrations at Γ by perturbation theory in revPBE, for the relaxed crystal. The k-mesh may be coarse for the vibrations. It wasn't refined further, since a small error in their forces would change the static permittivity by under 4%."], "caution": "Some of these results are doubtful; see the notes after them.", "values": {"electronic_permittivity": null, "static_permittivity": null, "refractive_index": null, "birefringence": null, "lowest_optical_vibration_at_Γ_in_cm⁻¹": null, "highest_vibration_at_Γ_without_the_longitudinal_shift_in_cm⁻¹": null, "highest_vibration_at_Γ_with_the_longitudinal_shift_in_cm⁻¹": null}, "structure": {"cell": {"a": 6.483, "c": 12.424}, "sites": [["Ag", "4a", 0, 0, 0], ["Ga", "4b", 0, 0, 0.5], ["Te", "8d", 0.2683, 0.25, 0.125]], "relaxed_in": "revPBE", "starting_structure": "a measured one from the Crystallography Open Database"}, "notes_on_the_results": {"notes": ["This tool's values are printed only as calculated, and are too unsure to count as results. In revPBE the least direct gap is only 0.18 eV, which is under the limit that we set for relying on the response to a field. The response to a field didn't converge with the k-points. Our DFT code puts the error of ε∞ at 14.", "Electronic permittivity ε∞, with the ions held: 12.54 in the plane of a and b and 13.04 along c, with a mean of 12.71. Well below the gap and above the vibrations, the mean gives a refractive index of 3.565, and the birefringence is 0.070, with the higher index for a field along c. In revPBE, whose gaps are usually too narrow, the least direct gap is only 0.18 eV, so the index and the figures that follow from it may be too large. In our tests r²SCAN's ε∞ was 7% above measurement in GaAs, but 29% in Cu₂O, whose band edge has d states.", "Born charges in e, as means over directions: Ag +1.31, Ga +2.70, Te −2.01 (principal values −2.78, −1.74 and −1.50).", "Static permittivity, with the ions free and the cell held: 15.5 in the plane of a and b and 16.1 along c, with a mean of 15.7. Of the 2.97 that the ions add to the mean, 0.68 comes from the vibration at 185 cm⁻¹ (kinetic energy 77% Ga and 23% Te), 0.66 from that at 175 cm⁻¹ (57% Ga and 43% Te) and 0.54 from that at 173 cm⁻¹ (60% Ga and 40% Te). The lowest vibration that adds 0.1 or more is at 100 cm⁻¹ (56% Ag, 32% Te and 12% Ga), and adds 0.34. The polar vibrations' mean frequency, weighted by what each adds and taken over inverse squares, is 138 cm⁻¹. That leaves out those under 63 cm⁻¹, which together add only 0.09.", "Optical vibrations at Γ, without the longitudinal shift, in cm⁻¹: 31* (×2), 49*, 54, 63* (×2), 100* (×2), 111, 114, 116, 118*, 119* (×2), 125, 173* (×2), 175*, 183, 185* (×2). Those marked * are infrared-active. The lowest one's kinetic energy is 58% Ag and 38% Te, and the highest one's 77% Ga and 23% Te. With the field that a long polar wave brings, the highest frequency in any direction is 195 cm⁻¹."], "on_the_method": {"caveats": ["This tool's values are printed only as calculated, and are too unsure to count as results.", "In revPBE, whose gaps are usually too narrow, the least direct gap is only 0.18 eV, so the index and the figures that follow from it may be too large."]}}, "run_times": {"this_calculation": ["Our DFT code, revPBE DFPT Γ-point phonons, permittivity and Born charges with their ground state (8 atoms, 147 k-points, 320-point k-mesh for the field's response in a reduced basis): 1.7 min on 16 vCPUs (AMD EPYC).", "Our DFT code, revPBE DFPT permittivity and Born charges with their ground state (8 atoms, 600 k-points, 600-point k-mesh for the field's response in a reduced basis): 4.4 min on 16 vCPUs (AMD EPYC).", "Together these used 98 vCPU-minutes."]}}